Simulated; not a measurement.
{"series": "Displacing an atom A, bonded to 6 X, in crystals AX2 of the 2H structure, with the kick's direction fixed (random direction 2, along [−1 0.52 0.48 0.11], 36° from pointing at a bonded neighbour)", "what_changes": "the crystal", "about": "These values are gathered from the members' own records, and the series may have further members that aren't given here. A pair of members is compared in the methods that have both. The methods disagree on it if two put it in opposite orders, each by more than any stated margin, and it's otherwise too close to tell if one is within that margin. Signs are counted likewise. A percentage is null where the mean size is within the margin. Agreement between methods doesn't show that they're right.", "quantities": [{"quantity": "the threshold displacement energy for any lasting damage, in eV", "methods_and_checks": ["Molecular dynamics in r²SCAN, in VASP, from rest, in cells of about 140 to 200 atoms. The damage may be among any of the crystal's elements, and not only the struck one. In crystals of this sort these thresholds haven't been checked against measurements. In oxides, the same method's least thresholds for O came out 60% and 72% under two measured ones."], "members": [{"member": "Mo in MoS2", "note": "This is the bulk crystal, in which the next layer stops an atom that would leave a monolayer.", "r²SCAN": 31.1}, {"member": "W in WS2", "note": "This is the bulk crystal, in which the next layer stops an atom that would leave a monolayer.", "r²SCAN": 34.2}, {"member": "W in WSe2", "note": "The site that is emptied is one of Se. This is the bulk crystal, in which the next layer stops an atom that would leave a monolayer.", "r²SCAN": 49.1}]}, {"quantity": "the threshold displacement energy for a vacancy and an interstitial, in eV", "methods_and_checks": ["Molecular dynamics in r²SCAN, in VASP, from rest, in cells of about 140 to 200 atoms. The damage may be among any of the crystal's elements, and not only the struck one. In crystals of this sort these thresholds haven't been checked against measurements. In oxides, the same method's least thresholds for O came out 60% and 72% under two measured ones."], "members": [{"member": "Mo in MoS2", "note": "This is the bulk crystal, in which the next layer stops an atom that would leave a monolayer.", "r²SCAN": 31.1}, {"member": "W in WS2", "note": "This is the bulk crystal, in which the next layer stops an atom that would leave a monolayer.", "r²SCAN": 34.2}, {"member": "W in WSe2", "note": "The site that is emptied is one of Se. This is the bulk crystal, in which the next layer stops an atom that would leave a monolayer.", "r²SCAN": 49.1}]}, {"quantity": "the energy stored in the relaxed damage that the weakest damaging kick leaves, in eV", "methods_and_checks": ["Single points in VASP, without spin, on the damage that r²SCAN's molecular dynamics left, relaxed in r²SCAN. The members' damage may be of different kinds. These energies haven't been checked against measurements."], "members": [{"member": "Mo in MoS2", "note": "This is the bulk crystal, in which the next layer stops an atom that would leave a monolayer.", "r²SCAN": 8.67, "PBEsol": 8.39, "RPBE": 8.5, "HSE06": 9.37}, {"member": "W in WS2", "note": "This is the bulk crystal, in which the next layer stops an atom that would leave a monolayer.", "r²SCAN": 8.28, "PBEsol": 8.1, "RPBE": 8.22, "HSE06": 9.1}, {"member": "W in WSe2", "note": "The site that is emptied is one of Se. This is the bulk crystal, in which the next layer stops an atom that would leave a monolayer.", "r²SCAN": 6.86, "PBEsol": 6.28, "RPBE": 6.65, "HSE06": 6.91}], "agreement": {"margin": 0.2, "all methods": {"on_each_member's_sign": {"agree": 3, "disagree": 0}, "on_each_pair's_order": {"agree": 3, "disagree": 0}}, "PBEsol against r²SCAN": {"on_each_member's_sign": {"agree": 3, "disagree": 0}, "on_each_pair's_order": {"agree": 3, "disagree": 0}, "mean_difference": -0.347, "mean_absolute_difference_as_percent_of_the_mean_size": 4.4, "mean_absolute_difference_in_changes_between_members_as_percent_of_their_mean_size": 22.1}, "RPBE against r²SCAN": {"on_each_member's_sign": {"agree": 3, "disagree": 0}, "on_each_pair's_order": {"agree": 3, "disagree": 0}, "mean_difference": -0.147, "mean_absolute_difference_as_percent_of_the_mean_size": 1.8, "mean_absolute_difference_in_changes_between_members_as_percent_of_their_mean_size": 8.3}, "HSE06 against r²SCAN": {"on_each_member's_sign": {"agree": 3, "disagree": 0}, "on_each_pair's_order": {"agree": 3, "disagree": 0}, "mean_difference": 0.523, "mean_absolute_difference_as_percent_of_the_mean_size": 6.6, "mean_absolute_difference_in_changes_between_members_as_percent_of_their_mean_size": 42.5}}}]}